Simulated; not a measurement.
{"material": "GaAs/Ge₀.₉₃₇₅Sn₀.₀₆₂₅ on Ge(110)", "family": "junctions between semiconductors of different families", "design": {"substrate": "Ge", "face": "110", "first": "GaAs", "second": "Ge0.9375Sn0.0625"}, "junction": "GaAs/Ge₀.₉₃₇₅Sn₀.₀₆₂₅ on Ge(110)", "substrate": "Ge", "face": "110", "method": "VASP. Each layer is strained to the substrate's lattice and relaxed in r²SCAN+rVV10. Its band edges are HSE06's, plus the shift that spin–orbit coupling gives the valence edge in r²SCAN. A superlattice of the two, relaxed in r²SCAN, lines them up. An alloy's conduction edge is the centre of its lowest unfolded valley. Its valence edge comes from the centre of its cell's three top levels, split again by the standard three-band formula, with its parents' calculated splitting under this strain and the cell's own strength of spin–orbit coupling.", "check_against_measurements": {"summary": "Against 14 measured junctions between families, the barrier for holes missed by 0.38 eV on average and by up to 0.75. Ten have germanium or its tin alloy as one side, six of them from one laboratory, and all ten steps came out too large in size. Only two join a III–V to a II–VI, and both came out about 0.2 eV too small. The other two, with silicon and copper chloride, came out 0.6 eV too small, and silicon-rich layers were left out of these rules after that was seen. Ten were measured on (001), where the offset depends on the interface's make-up, and all were calculated on (110). Barriers for electrons missed by 0.34 on average, their changes were no better than predicting none, and the gaps weren't scored.", "properties": {"barrier for holes": {"bar": "missed, with values 0.38 eV off on average against a bar of 0.34, though its error in a change is 0.17 where predicting no change has 0.49", "least_change_taken_as_resolved": "0.65 eV"}}, "failed": {"barrier for electrons": "an error in a change of 0.34 eV, against a bar of 0.17 and 0.33 for predicting no change"}}, "limits": "The atoms are at rest and the interfaces abrupt. Each layer is taken as coherent and uniform, whether or not it could be grown so. This method's gaps are mostly too small, by up to about 0.3 eV in cubic III–V compounds, 0.5 in cubic II–VI ones and 0.9 in ZnO, so it can close a narrow gap that is really open. Real interfaces between families mix and dope each other, which is left out. Against the centre of the top levels in cells of 256 atoms, in r²SCAN without spin–orbit coupling, an alloy's valence edge was mostly within 0.04 eV, but up to 0.12 too low in alloys of very unlike anions, whose highest, partly localised level lay up to 0.18 above it. The small cell also mixes the valleys, so the conduction edge can lie 0.3 eV above the cell's lowest level, and is then uncertain by about 0.1.", "definition": "A barrier is the step in energy that a carrier meets in passing from the first layer into the second, as the mean of the superlattice's two interfaces. For electrons it is the second layer's conduction edge less the first's, and for holes the first layer's valence edge less the second's.", "barriers_eV": {"HSE06": {"electrons": -0.097, "holes": -0.731}, "HSE06 with spin–orbit coupling": {"electrons": -0.097, "holes": -0.727}}, "alignment_as_calculated": "of type I, with both carriers in the second layer, though its smaller barrier is near enough to zero for the method's error to change the type", "first_layer": {"material": "GaAs", "cell": "four atoms", "unstrained_a_by_Vegards_law_A": 5.651, "mean_strain_in_plane_percent": -0.02, "strain_along_growth_axis_percent": 0.01, "mean_tensile_stress_in_plane_GPa": -0.1, "mean_bond_lengths_A": {"Ga–As": 2.447}, "band_gap_eV": {"HSE06": 1.414, "HSE06 with spin–orbit coupling": 1.306}, "HSE06_valleys_above_conduction_edge_eV": {"Γ": [0.0], "L": [0.35, 0.35, 0.35, 0.35], "Δ": [0.62, 0.62, 0.62], "X": [0.65, 0.65, 0.65]}, "r2SCAN_splitting_of_top_two_valence_bands_eV": 0.001, "structure_before_relaxing": {"cell_A": [[3.995, 0.0, 0.0], [0.0, 5.65, 0.0], [0.0, 0.0, 3.996]], "symbols": ["Ga", "As", "Ga", "As"], "positions_A": [[0.0, 0.0, 0.999], [0.0, 1.412, 2.997], [1.998, 2.825, 2.997], [1.998, 4.238, 0.999]]}, "structure_after_relaxing": {"cell_A": [[3.995, 0.0, 0.0], [0.0, 5.65, 0.0], [0.0, 0.0, 3.996]], "symbols": ["Ga", "As", "Ga", "As"], "positions_A": [[0.0, 0.0, 0.999], [0.0, 1.412, 2.997], [1.998, 2.825, 2.997], [1.998, 4.238, 0.999]]}}, "second_layer": {"material": "Ge0.9375Sn0.0625", "cell": "one special quasirandom structure of 32 atoms", "unstrained_a_by_Vegards_law_A": 5.705, "mean_strain_in_plane_percent": -0.96, "strain_along_growth_axis_percent": 0.59, "mean_tensile_stress_in_plane_GPa": -1.8, "mean_bond_lengths_A": {"Ge–Ge": 2.445, "Ge–Sn": 2.568}, "band_gap_eV": {"HSE06": 0.585, "HSE06 with spin–orbit coupling": 0.482}, "HSE06_valleys_above_conduction_edge_eV": {"L": [0.16, 0.18, 0.0, 0.01], "Γ": [0.06], "Δ": [0.37, 0.37, 0.25], "X": [0.48, 0.53, 0.34]}, "splitting_of_top_two_valence_bands_from_its_parents_under_this_strain_eV": 0.075, "small_cells_own_highest_level_above_the_valence_edge_eV": 0.0, "structure_before_relaxing": {"cell_A": [[7.99, 0.0, 0.0], [0.0, 11.3, 0.0], [0.0, 0.0, 8.115]], "symbols": ["Ge", "Ge", "Ge", "Ge", "Ge", "Ge", "Ge", "Ge", "Ge", "Ge", "Ge", "Ge", "Ge", "Sn", "Ge", "Ge", "Ge", "Ge", "Ge", "Ge", "Ge", "Ge", "Ge", "Ge", "Ge", "Ge", "Ge", "Ge", "Ge", "Ge", "Ge", "Sn"], "positions_A": [[0.0, 0.0, 1.014], [0.0, 1.412, 3.043], [1.998, 2.825, 3.043], [1.998, 4.238, 1.014], [0.0, 0.0, 5.072], [0.0, 1.412, 7.101], [1.998, 2.825, 7.101], [1.998, 4.238, 5.072], [0.0, 5.65, 1.014], [0.0, 7.062, 3.043], [1.998, 8.475, 3.043], [1.998, 9.888, 1.014], [0.0, 5.65, 5.072], [0.0, 7.062, 7.101], [1.998, 8.475, 7.101], [1.998, 9.888, 5.072], [3.995, 0.0, 1.014], [3.995, 1.412, 3.043], [5.993, 2.825, 3.043], [5.993, 4.238, 1.014], [3.995, 0.0, 5.072], [3.995, 1.412, 7.101], [5.993, 2.825, 7.101], [5.993, 4.238, 5.072], [3.995, 5.65, 1.014], [3.995, 7.062, 3.043], [5.993, 8.475, 3.043], [5.993, 9.888, 1.014], [3.995, 5.65, 5.072], [3.995, 7.062, 7.101], [5.993, 8.475, 7.101], [5.993, 9.888, 5.072]]}, "structure_after_relaxing": {"cell_A": [[7.99, 0.0, 0.0], [0.0, 11.3, 0.0], [0.0, 0.0, 8.116]], "symbols": ["Ge", "Ge", "Ge", "Ge", "Ge", "Ge", "Ge", "Ge", "Ge", "Ge", "Ge", "Ge", "Ge", "Sn", "Ge", "Ge", "Ge", "Ge", "Ge", "Ge", "Ge", "Ge", "Ge", "Ge", "Ge", "Ge", "Ge", "Ge", "Ge", "Ge", "Ge", "Sn"], "positions_A": [[0.003, 0.005, 1.016], [0.017, 1.429, 3.03], [2.015, 2.831, 3.028], [2.011, 4.206, 1.03], [0.086, 0.081, 5.074], [0.017, 1.43, 7.116], [1.997, 2.853, 7.116], [2.012, 4.211, 5.055], [0.013, 5.556, 1.098], [0.019, 7.027, 3.023], [2.002, 8.481, 3.04], [2.014, 9.906, 1.027], [-0.002, 5.581, 4.983], [0.014, 7.033, 7.113], [2.08, 8.563, 7.098], [2.018, 9.915, 5.055], [3.994, 0.028, 1.034], [3.98, 1.429, 3.031], [5.977, 2.808, 3.043], [5.975, 4.207, 1.03], [3.916, 0.106, 5.06], [3.98, 1.433, 7.118], [5.994, 2.831, 7.1], [5.976, 4.209, 5.055], [3.975, 5.634, 1.015], [3.981, 7.033, 3.026], [5.995, 8.399, 2.957], [5.977, 9.901, 1.037], [3.994, 5.658, 5.071], [3.972, 7.04, 7.118], [5.901, 8.482, 7.197], [5.981, 9.896, 5.058]]}}, "superlattice_before_relaxing": {"cell_A": [[7.99, 0.0, 0.0], [0.0, 11.3, 0.0], [0.0, 0.0, 32.217]], "symbols": ["Ga", "As", "Ga", "As", "Ga", "As", "Ga", "As", "Ga", "As", "Ga", "As", "Ga", "As", "Ga", "As", "Ga", "As", "Ga", "As", "Ga", "As", "Ga", "As", "Ga", "As", "Ga", "As", "Ga", "As", "Ga", "As", "Ga", "As", "Ga", "As", "Ga", "As", "Ga", "As", "Ga", "As", "Ga", "As", "Ga", "As", "Ga", "As", "Ga", "As", "Ga", "As", "Ga", "As", "Ga", "As", "Ga", "As", "Ga", "As", "Ga", "As", "Ga", "As", "Ge", "Ge", "Ge", "Ge", "Ge", "Ge", "Ge", "Ge", "Ge", "Ge", "Ge", "Ge", "Ge", "Sn", "Ge", "Ge", "Ge", "Ge", "Ge", "Ge", "Ge", "Ge", "Ge", "Ge", "Ge", "Ge", "Ge", "Ge", "Ge", "Ge", "Ge", "Sn", "Ge", "Ge", "Ge", "Ge", "Ge", "Ge", "Ge", "Ge", "Ge", "Ge", "Ge", "Ge", "Ge", "Sn", "Ge", "Ge", "Ge", "Ge", "Ge", "Ge", "Ge", "Ge", "Ge", "Ge", "Ge", "Ge", "Ge", "Ge", "Ge", "Ge", "Ge", "Sn"], "positions_A": [[7.99, 0.0, 0.999], [7.99, 1.412, 2.997], [1.998, 2.825, 2.997], [1.998, 4.238, 0.999], [7.99, 0.0, 4.995], [7.99, 1.412, 6.993], [1.998, 2.825, 6.993], [1.998, 4.238, 4.995], [7.99, 0.0, 8.992], [7.99, 1.412, 10.99], [1.998, 2.825, 10.99], [1.998, 4.238, 8.992], [7.99, 0.0, 12.988], [7.99, 1.412, 14.986], [1.998, 2.825, 14.986], [1.998, 4.238, 12.988], [7.99, 5.65, 0.999], [7.99, 7.062, 2.997], [1.998, 8.475, 2.997], [1.998, 9.888, 0.999], [7.99, 5.65, 4.995], [7.99, 7.062, 6.993], [1.998, 8.475, 6.993], [1.998, 9.888, 4.995], [7.99, 5.65, 8.992], [7.99, 7.062, 10.99], [1.998, 8.475, 10.99], [1.998, 9.888, 8.992], [7.99, 5.65, 12.988], [7.99, 7.062, 14.986], [1.998, 8.475, 14.986], [1.998, 9.888, 12.988], [3.995, 0.0, 0.999], [3.995, 1.412, 2.997], [5.993, 2.825, 2.997], [5.993, 4.238, 0.999], [3.995, 0.0, 4.995], [3.995, 1.412, 6.993], [5.993, 2.825, 6.993], [5.993, 4.238, 4.995], [3.995, 0.0, 8.992], [3.995, 1.412, 10.99], [5.993, 2.825, 10.99], [5.993, 4.238, 8.992], [3.995, 0.0, 12.988], [3.995, 1.412, 14.986], [5.993, 2.825, 14.986], [5.993, 4.238, 12.988], [3.995, 5.65, 0.999], [3.995, 7.062, 2.997], [5.993, 8.475, 2.997], [5.993, 9.888, 0.999], [3.995, 5.65, 4.995], [3.995, 7.062, 6.993], [5.993, 8.475, 6.993], [5.993, 9.888, 4.995], [3.995, 5.65, 8.992], [3.995, 7.062, 10.99], [5.993, 8.475, 10.99], [5.993, 9.888, 8.992], [3.995, 5.65, 12.988], [3.995, 7.062, 14.986], [5.993, 8.475, 14.986], [5.993, 9.888, 12.988], [0.003, 0.005, 17.001], [0.017, 1.429, 19.015], [2.015, 2.831, 19.013], [2.011, 4.206, 17.015], [0.086, 0.081, 21.059], [0.017, 1.43, 23.101], [1.997, 2.853, 23.102], [2.012, 4.211, 21.04], [0.013, 5.556, 17.083], [0.019, 7.027, 19.008], [2.002, 8.481, 19.025], [2.014, 9.906, 17.013], [7.989, 5.581, 20.968], [0.014, 7.033, 23.099], [2.08, 8.563, 23.083], [2.018, 9.915, 21.04], [3.994, 0.028, 17.019], [3.98, 1.429, 19.016], [5.977, 2.808, 19.029], [5.975, 4.207, 17.015], [3.916, 0.106, 21.046], [3.98, 1.433, 23.103], [5.994, 2.831, 23.085], [5.976, 4.209, 21.04], [3.975, 5.634, 17.0], [3.981, 7.033, 19.011], [5.995, 8.399, 18.942], [5.977, 9.901, 17.022], [3.994, 5.658, 21.056], [3.972, 7.04, 23.103], [5.901, 8.482, 23.183], [5.981, 9.896, 21.044], [0.003, 0.005, 25.117], [0.017, 1.429, 27.131], [2.015, 2.831, 27.129], [2.011, 4.206, 25.131], [0.086, 0.081, 29.175], [0.017, 1.43, 31.217], [1.997, 2.853, 31.217], [2.012, 4.211, 29.156], [0.013, 5.556, 25.199], [0.019, 7.027, 27.124], [2.002, 8.481, 27.141], [2.014, 9.906, 25.128], [7.989, 5.581, 29.084], [0.014, 7.033, 31.214], [2.08, 8.563, 31.199], [2.018, 9.915, 29.156], [3.994, 0.028, 25.135], [3.98, 1.429, 27.132], [5.977, 2.808, 27.144], [5.975, 4.207, 25.131], [3.916, 0.106, 29.161], [3.98, 1.433, 31.219], [5.994, 2.831, 31.201], [5.976, 4.209, 29.156], [3.975, 5.634, 25.116], [3.981, 7.033, 27.127], [5.995, 8.399, 27.058], [5.977, 9.901, 25.138], [3.994, 5.658, 29.172], [3.972, 7.04, 31.219], [5.901, 8.482, 31.298], [5.981, 9.896, 29.16]]}, "superlattice_after_relaxing": {"cell_A": [[7.99, 0.0, 0.0], [0.0, 11.3, 0.0], [0.0, 0.0, 32.217]], "symbols": ["Ga", "As", "Ga", "As", "Ga", "As", "Ga", "As", "Ga", "As", "Ga", "As", "Ga", "As", "Ga", "As", "Ga", "As", "Ga", "As", "Ga", "As", "Ga", "As", "Ga", "As", "Ga", "As", "Ga", "As", "Ga", "As", "Ga", "As", "Ga", "As", "Ga", "As", "Ga", "As", "Ga", "As", "Ga", "As", "Ga", "As", "Ga", "As", "Ga", "As", "Ga", "As", "Ga", "As", "Ga", "As", "Ga", "As", "Ga", "As", "Ga", "As", "Ga", "As", "Ge", "Ge", "Ge", "Ge", "Ge", "Ge", "Ge", "Ge", "Ge", "Ge", "Ge", "Ge", "Ge", "Sn", "Ge", "Ge", "Ge", "Ge", "Ge", "Ge", "Ge", "Ge", "Ge", "Ge", "Ge", "Ge", "Ge", "Ge", "Ge", "Ge", "Ge", "Sn", "Ge", "Ge", "Ge", "Ge", "Ge", "Ge", "Ge", "Ge", "Ge", "Ge", "Ge", "Ge", "Ge", "Sn", "Ge", "Ge", "Ge", "Ge", "Ge", "Ge", "Ge", "Ge", "Ge", "Ge", "Ge", "Ge", "Ge", "Ge", "Ge", "Ge", "Ge", "Sn"], "positions_A": [[7.992, -0.013, 0.946], [7.985, 1.314, 3.011], [2.003, 2.704, 3.036], [2.016, 4.156, 1.068], [7.989, -0.09, 5.013], [7.99, 1.326, 7.009], [1.998, 2.739, 7.004], [1.994, 4.155, 5.008], [7.99, -0.084, 9.011], [7.991, 1.331, 11.01], [1.998, 2.74, 10.993], [1.998, 4.15, 9.0], [7.989, -0.092, 13.005], [7.987, 1.359, 14.993], [1.999, 2.781, 15.022], [1.998, 4.145, 12.989], [7.998, 5.529, 1.097], [7.987, 6.977, 3.057], [1.999, 8.385, 2.991], [2.014, 9.873, 1.015], [7.99, 5.57, 5.048], [7.99, 6.976, 7.038], [1.997, 8.387, 7.004], [1.995, 9.795, 4.998], [7.991, 5.559, 9.023], [7.99, 6.978, 11.01], [1.997, 8.39, 10.994], [1.998, 9.804, 8.998], [7.99, 5.554, 12.996], [7.988, 7.024, 14.957], [1.996, 8.45, 15.033], [1.998, 9.801, 12.99], [3.992, 0.019, 0.976], [3.997, 1.314, 3.047], [5.984, 2.721, 3.009], [5.97, 4.163, 1.019], [3.995, -0.1, 5.03], [3.994, 1.325, 7.017], [5.991, 2.739, 6.998], [5.994, 4.155, 4.998], [3.994, -0.084, 9.015], [3.994, 1.331, 11.011], [5.991, 2.74, 10.994], [5.992, 4.15, 8.998], [3.996, -0.092, 13.002], [3.999, 1.358, 14.987], [5.993, 2.797, 15.04], [5.992, 4.145, 12.993], [3.981, 5.617, 0.974], [3.997, 6.976, 3.012], [5.99, 8.391, 3.029], [5.975, 9.878, 1.072], [3.994, 5.565, 5.012], [3.994, 6.973, 7.013], [5.992, 8.384, 7.015], [5.994, 9.797, 5.025], [3.994, 5.562, 9.012], [3.994, 6.977, 11.009], [5.992, 8.387, 10.986], [5.991, 9.805, 9.0], [3.995, 5.557, 13.006], [3.998, 7.024, 14.984], [5.994, 8.458, 15.003], [5.992, 9.802, 12.968], [0.003, 0.024, 17.059], [0.021, 1.53, 19.011], [2.008, 2.947, 18.987], [1.996, 4.264, 16.944], [0.088, 0.168, 21.044], [0.017, 1.516, 23.086], [1.998, 2.94, 23.094], [2.016, 4.294, 21.033], [0.012, 5.673, 16.992], [0.022, 7.12, 18.956], [2.002, 8.571, 19.043], [1.994, 9.904, 16.992], [7.988, 5.656, 20.912], [0.014, 7.12, 23.048], [2.081, 8.652, 23.079], [2.023, 10.008, 21.044], [3.994, 0.009, 17.039], [3.977, 1.527, 18.967], [5.984, 2.91, 19.019], [5.996, 4.269, 16.986], [3.916, 0.207, 21.01], [3.982, 1.521, 23.077], [5.996, 2.919, 23.083], [5.974, 4.288, 21.039], [3.985, 5.664, 17.028], [3.978, 7.12, 19.003], [5.994, 8.483, 18.921], [5.998, 9.908, 16.948], [3.997, 5.742, 21.044], [3.974, 7.13, 23.086], [5.901, 8.574, 23.17], [5.978, 9.985, 21.023], [0.004, 0.093, 25.097], [0.016, 1.517, 27.107], [2.014, 2.92, 27.126], [2.012, 4.295, 25.123], [0.088, 0.174, 29.147], [0.02, 1.468, 31.213], [1.996, 2.897, 31.178], [2.011, 4.316, 29.15], [0.016, 5.652, 25.164], [0.018, 7.118, 27.096], [2.003, 8.569, 27.133], [2.014, 9.992, 25.122], [7.987, 5.684, 29.063], [0.021, 7.044, 31.255], [2.074, 8.589, 31.146], [2.02, 10.009, 29.144], [3.993, 0.115, 25.106], [3.981, 1.515, 27.103], [5.977, 2.897, 27.134], [5.977, 4.3, 25.122], [3.917, 0.201, 29.136], [3.976, 1.473, 31.219], [5.994, 2.86, 31.141], [5.977, 4.308, 29.141], [3.977, 5.724, 25.096], [3.982, 7.122, 27.104], [5.994, 8.492, 27.062], [5.978, 9.989, 25.132], [3.997, 5.758, 29.149], [3.965, 7.07, 31.23], [5.905, 8.502, 31.286], [5.982, 9.985, 29.178]]}, "run_times": ["r²SCAN+rVV10 relaxation of a strained layer in VASP, 2 runs (4 to 32 atoms): 59 to 1,454 s each on 16 vCPUs (AMD EPYC).", "r²SCAN and HSE06 levels of a strained layer in VASP, 2 runs (4 to 32 atoms): 190 to 3,406 s each on 16 vCPUs (AMD EPYC, Intel Xeon).", "r²SCAN levels of a strained layer, without and with spin–orbit coupling, in VASP, 2 runs (4 to 32 atoms): 41 to 785 s each on 16 vCPUs (AMD EPYC, Intel Xeon).", "r²SCAN relaxation of the superlattice in VASP (128 atoms): 2,089 s on 60 vCPUs (AMD EPYC)."]}